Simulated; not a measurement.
{"formula": "Y4Ga12Sn", "space_group": "Im-3m", "property": "Mössbauer parameters", "of": {"nucleus": "119Sn"}, "method": {"name": "r²SCAN", "program": "dft", "known_error": "In our tests its isomer shifts missed 27 measured ones by 0.12 mm/s on average, and its splittings were typically a quarter off, and too large for tin(II)."}, "notes": ["The parameters are for atoms at rest. Velocities are for the γ ray of 23.87 keV.", "The isomer shift is against CaSnO₃ or SnO₂, from the density at the nucleus by a straight line that is fitted to the measured shifts of 27 sites. How well it ranks similar crystals hasn't been tested.", "The values leave out spin–orbit coupling.", "The remaining notes are on the crystal's structure and ground state.", "r²SCAN puts grey tin, the reference for Sn, about 0.1 eV per atom too far below white tin, the metal (against the real difference in Mehl et al., arXiv:2010.07168). So a metal's formation energy can be about 0.1 eV too high for each Sn atom, as our fit to measured intermetallics also finds, with a wide scatter. That changes its energy above the hull only where elemental Sn is a competing phase."], "values": {"sites": {"Sn": {"isomer_shift_mm_per_s": 2.12, "quadrupole_splitting_mm_per_s": 0}}}, "structure": {"cell": {"a": 8.772}, "sites": [["Y", "8c", 0.25, 0.25, 0.25], ["Ga", "12d", 0.25, 0, 0.5], ["Ga", "12e", 0.3224, 0, 0], ["Sn", "2a", 0, 0, 0]], "relaxed_in": "r²SCAN", "starting_structure": "a calculated one from the Alexandria database"}, "ground_state": {"method": "r²SCAN", "program": "dft", "energy_above_hull_meV_per_atom": 71, "magnetic_order": "none"}, "notes_on_the_results": {"notes": ["By Löwdin's projections, Sn's valence shell holds 1.27 s and 2.48 p electrons. These counts move charge from anions to cations, so they compare only between sites with like neighbours, and to about 0.03 electron. In a few test crystals an s electron was worth about +3.6 mm/s of shift, and a p electron −0.4."]}, "run_times": {"this_property": ["r²SCAN single point with electric field gradients, 2 runs (17 atoms): 37 s (7×7×7 k-mesh) and 46 s (500 k-points) on 4 vCPUs (Intel Xeon).", "r²SCAN single point (17 atoms, 7×7×7 k-mesh): 43 s on 4 vCPUs (Intel Xeon).", "Together these used 8.4 vCPU-minutes."]}}